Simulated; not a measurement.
{"formula": "InSnF3", "space_group": "P2_1/m", "property": "relaxed structure and formation energy", "method": {"name": "r²SCAN+rVV10", "program": "dft", "known_error": "On layered crystals in our tests, it missed measured formation enthalpies by 0.08 eV per atom and volumes by 1.9% on average; but in 131 F-rich crystals, r²SCAN+rVV10, mostly without a U, made every volume smaller than the measured one, by 6% on average. Its competing phases and elements may have used any of our builds. Put on one zero, their energies agreed within 0.13 meV per atom in nine of ten, but about one magnetic run in fifty ended in another state."}, "notes": ["The values with spin–orbit coupling rest on a further run, with no atom moved. All the others leave it out.", "The hull is built from a list of measured and predicted phases of these elements, in the same method. Most of those were relaxed by a learned potential and then loosely by DFT, which in a few left the potential's cell as it was.", "A label such as F1 counts that element's sites, in the structure's order.", "The formation energy is relative to fcc In, grey Sn and F₂ molecules.", "Our list of phases has no other structure of this formula, so none was compared.", "The gap of a halide in r²SCAN+rVV10 is typically 25 to 35% too narrow, by our tests."], "caution": "Some of these results are doubtful; see the notes after them.", "values": {"formation_energy_eV_per_atom": -2.166, "energy_above_hull_meV_per_atom": 106, "cohesive_energy_eV_per_atom": 3.92, "band_gap_eV": 1.78, "gap_is_direct": false, "least_direct_gap_eV": 2.11, "density_g_per_cm3": 5.27, "volume_Å3_per_atom": 18.3, "magnetic_order": "none", "formation_energy_with_spin_orbit_eV_per_atom": -2.157, "band_gap_with_spin_orbit_eV": 1.76, "least_direct_gap_with_spin_orbit_eV": 2.09, "dimensions_of_bonding": 2, "is_polar": false, "nearest_neighbours_Å": {"Sn–F": 2.06, "In–F": 2.43}, "neighbours": {"In": "4 F (2 at 2.43 and 2 at 2.78 Å, the nearest two 79° apart) [InF₄, all to one side, with angles of 60, 68, 79 and 105°; 1 more F at 3.02 Å]", "Sn": "4 F (2 at 2.06 and 2 at 2.25 Å) [SnF₄, all to one side, with angles of 80, 82, 85 and 155°]", "F1": "2 Sn at 2.25 Å (155° apart)", "F2": "1 Sn at 2.06 Å and 2 In at 2.43 and 2.78 Å"}, "shortest_distances_of_other_pairs_Å": {"In–In": 3.36, "In–Sn": 3.72, "Sn–Sn": 3.82}, "lowest_mixture_of_other_formulas": [{"formula": "InF3", "space_group": "Pnma", "share_of_atoms": 0.8, "formation_energy_eV_per_atom": -2.841, "structure_is_by_analogy": true}, {"formula": "Sn", "share_of_atoms": 0.2}], "energy_above_that_mixture_meV_per_atom": 106}, "structure": {"cell": {"a": 4.388, "b": 5.875, "c": 7.453, "beta": 107.75}, "sites": [["In", "2e", 0.1216, 0.25, -0.0637], ["Sn", "2e", 0.7126, 0.25, 0.42], ["F", "2e", 0.1767, 0.25, 0.3507], ["F", "4f", 0.4078, 0.5132, 0.7939]], "relaxed_in": "r²SCAN+rVV10", "before_relaxation": {"source": "a calculated one from the Alexandria database", "space_group": "P2_1/m", "cell": {"a": 5.441, "b": 6.295, "c": 6.445, "beta": 101.5}, "sites": [["In", "2e", 0.2256, 0.25, 0.0241], ["Sn", "2e", 0.7372, 0.25, 0.4982], ["F", "2e", 0.0578, 0.25, 0.3552], ["F", "4f", 0.4503, 0.535, 0.7397]]}}, "notes_on_the_results": {"notes": ["DFT reaches this structure both by itself and after a learned potential has taken the relaxation's first steps. No distortion of lower symmetry was looked for, except any that an order of spins or orbitals brings, so the crystal may be unstable against one.", "In a separate calculation of its elastic constants at 0 K, a strain lowered the structure's energy, so it came out mechanically unstable. These values are for it undistorted.", "The crystal's relaxation moved far from the starting structure.", "Through its 4 F, In shares edges with 2 In and 1 Sn, and corners with 2 Sn. Through its 4 F, Sn shares an edge with 1 In, and corners with 2 In and 2 Sn (Sn–F–Sn 155°).", "The strongest bonds, judged by their lengths, form layers, and the shortest contact between those is Sn–F at 3.36 Å.", "The InF₃ in the mixture lies 9 meV per atom below a measured form, which is in space group R-3c (COD 1535574).", "No moments survive from a start with parallel spins.", "The band gap is indirect, from a point near k = (0.27, 0, −0.4) to a point near k = (0, 0.07, 0). The least direct gap lies at a point near k = (0.07, 0, −0.3). Here k is in the reciprocal axes of the conventional cell."]}, "run_times": {"relaxation_and_ground_state": ["The learned potential PET-MAD, first guess at the structure, which DFT may not use (10 atoms): 13 s on 4 vCPUs (AMD EPYC).", "r²SCAN+rVV10 single point, 3 runs (10 atoms): from 6 s (36 k-points) to 14 s (40 k-points, spin-polarised) on 4 vCPUs (AMD EPYC), summing to 33 s.", "r²SCAN+rVV10 relaxation, 2 runs (10 atoms): 8 s (216 k-points, 2 steps) and 15 s (54 k-points, 12 steps) on 16 vCPUs (AMD EPYC).", "r²SCAN+rVV10 relaxation, 2 runs (10 atoms, 36 k-points): 14 s (5 steps) and 25 s (13 steps) on 4 vCPUs (AMD EPYC).", "r²SCAN+rVV10 single point with band energies (10 atoms, 48 k-points, bands at 121 k-points): 8 s on 16 vCPUs (AMD EPYC).", "r²SCAN+rVV10 single point with band energies, 2 runs (10 atoms, 48 k-points): 10 s (bands at 30 k-points) and 13 s (bands at 55 k-points) on 4 vCPUs (AMD EPYC).", "r²SCAN+rVV10+SOC single point with band energies (10 atoms, 36 k-points, bands at 15 k-points): 8 s on 16 vCPUs (AMD EPYC).", "Together these used 18 vCPU-minutes."]}}